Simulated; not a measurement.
{"formula": "Y3C4", "space_group": "P4/mnc", "property": "orbital make-up of the electronic states", "method": {"name": "r²SCAN, with Löwdin's projections of the states", "program": "our DFT code", "known_error": "In our tests on 61 crystals, our DFT code and VASP agreed within 0.05 eV on a centre and 1 point on a share nine times in ten, but another choice of orbitals often changes a share by 10 to 60% of itself, and typically moves a centre by 0.1 eV, or by 0.3 for an early metal's d and 0.7 for a metal's p."}, "notes": ["Our DFT code projects the states on free atoms' orbitals, made orthogonal by Löwdin's method, and our own script averages over energy, so counts and shares are approximate.", "A shell's centre is the mean energy of the middle 80% of its filled states, over all its element's atoms, and its marks are the means around their 10% and 90% points. Its count includes its share of the bonds, so a formally empty shell has one too.", "Energies are from the Fermi level, and states are counted down to −17 eV. A shell may have gaps between its marks, so its centre is a mean and needn't be a level. Weight in a distant band can pull a mark far out, and the centre too.", "Densities of states are of both spins, and are converged to about 5%, except beside narrow peaks and in dips. Those at the Fermi level are averaged over about 0.1 eV, so beside a steep edge they take in its tail.", "The rest of the states lies in shells that aren't named, such as most elements' outer s, or in no orbital, as between the atoms. Most metals' empty p shells aren't projected on, so their neighbours' counts and shares take in part of that weight.", "The d shell of Y is wide enough to take in part of the neighbours' states, so its weight in the filled states and at the Fermi level can be too high."], "structure": {"cell": {"a": 8.118, "c": 16.002}, "sites": [["Y", "2a", 0, 0, 0], ["Y", "4e", 0, 0, 0.3127], ["Y", "8h", 0.202, 0.4044, 0], ["Y", "16i", 0.0998, 0.7117, 0.1466], ["C", "4e", 0, 0, 0.1573], ["C", "4e", 0, 0, 0.4595], ["C", "8g", 0.3503, 0.8503, 0.25], ["C", "8h", 0.1058, 0.6954, 0], ["C", "16i", 0.0982, 0.3064, 0.3264]], "relaxed_in": "r²SCAN", "starting_structure": "a calculated one from the Materials Project"}, "values": {"filled_shells": {"Y 4d": {"electrons_per_atom": 1.8, "centre_eV": -2.95, "lower_mark_eV": -8.5, "upper_mark_eV": -0.7}, "C 2p": {"electrons_per_atom": 3.2, "centre_eV": -3.69, "lower_mark_eV": -9.3, "upper_mark_eV": -1.1}}, "states_at_the_fermi_level_per_eV_per_atom": 0.2, "mean_states_per_eV_per_atom_in_ranges_from_the_fermi_level": {"−1.5 to 0 eV": 0.46, "−0.3 to 0 eV": 0.25, "0 to 0.3 eV": 0.11, "0 to 1.5 eV": 0.22}, "shares_at_the_fermi_level_percent": {"Y 4d": 61, "C 2p": 35, "the rest": 4}, "states_at_the_fermi_level_per_eV_per_atom_of_its_element": {"Y 4d": 0.29, "C 2p": 0.13}}, "ground_state": {"method": "r²SCAN", "program": "our DFT code", "energy_above_hull_meV_per_atom": 0, "magnetic_order": "none"}, "notes_on_the_results": {"notes": ["Within 1.5 eV of the Fermi level the density of states, per eV and atom and averaged over about 0.1 eV, is highest (1.10) at −1.25 eV. It stays above half of that from −2.08 to −0.98 eV, which reaches beyond those 1.5 eV. Within 1.5 eV of the Fermi level it is lowest (0.048) at +0.25 eV."]}, "run_times": {"this_property": ["Our DFT code, r²SCAN single point with density of states (70 atoms, 75 k-points, 256-point k-mesh for the density of states): 3.5 min on 16 vCPUs (AMD EPYC)."]}}